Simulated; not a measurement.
{"formula": "Ba2Pd3CuGa4", "space_group": "P-4m2", "property": "Bader charges", "method": {"name": "r²SCAN, with Bader's analysis of the density", "program": "our DFT code", "known_error": "In our tests on over 100 crystals, our DFT code's and VASP's mean charges of an element differed by 0.01 e in the median, and by about 0.3 e at most, in perchlorates, where our DFT code's match a calculation with all the electrons."}, "notes": ["Sites are numbered by element in the order of the structure's list, and are given only where an element's atoms differ by 0.05 e or more.", "A Bader charge is not an oxidation state: in a salt it's usually smaller, and in an alloy it also counts how the atoms share the space.", "Our own script averages the atoms' charges, and gives any maximum of the density on a bond between two like atoms of a non-metal or metalloid to those atoms.", "Electrons between the atoms, as in an electride, count as an atom's unless the density has a maximum there."], "values": {"mean_charges_e": {"Ba": 1.25, "Pd": -0.89, "Cu": -0.33, "Ga": 0.12}, "charges_of_unlike_sites_e": {"Pd1": -0.78, "Pd2": -0.94, "Ga1": 0.22, "Ga2": 0.22, "Ga3": 0.02}, "mean_basin_volumes_Å3": {"Ba": 25.1, "Pd": 23.6, "Cu": 17.5, "Ga": 18.1}}, "structure": {"cell": {"a": 4.501, "c": 10.424}, "sites": [["Ba", "2g", 0, 0.5, 0.2456], ["Pd", "1a", 0, 0, 0], ["Pd", "2g", 0, 0.5, 0.6259], ["Cu", "1b", 0.5, 0.5, 0], ["Ga", "1c", 0.5, 0.5, 0.5], ["Ga", "1d", 0, 0, 0.5], ["Ga", "2g", 0, 0.5, 0.8886]], "relaxed_in": "r²SCAN", "starting_structure": "a calculated one from the Alexandria database"}, "ground_state": {"method": "r²SCAN", "program": "our DFT code", "energy_above_hull_meV_per_atom": 59, "magnetic_order": "none"}, "run_times": {"this_property": ["Our DFT code, r²SCAN single point with Bader charges (10 atoms, 432 k-points): 69 s on 4 vCPUs (Intel Xeon)."]}}